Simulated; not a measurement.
{"formula": "Sr3Zn2In2", "space_group": "C2/m", "property": "plasma frequency and Fermi velocity", "method": {"name": "r²SCAN", "program": "The DFT code and BoltzTraP2 26.3.1", "known_error": "In our tests on 28 metals, its plasma frequencies missed the measured ones by 13% in the median and were mostly too high, most of all in the magnets Fe and FeSn, at 1.7 and 2.6 times the measured."}, "notes": ["BoltzTraP2 interpolated the bands from 2018 irreducible k-points. The sums over the Fermi surface are at 300 K, without spin–orbit coupling. The plasma frequency is Drude's, unscreened. All electrons are taken to have one mean free path λ, which isn't calculated. Correlations that make electrons heavier are left out."], "values": {"plasma_frequency_eV": 3.2, "rms_fermi_velocity_1e5_m_per_s": 4.54, "resistivity_times_mean_free_path_1e-16_ohm_m2": 23.4, "lowest_plasma_frequency_eV": 1.99, "highest_plasma_frequency_eV": 4.44, "resistivity_times_mean_free_path_along_best_axis_1e-16_ohm_m2": 13.5, "resistivity_times_mean_free_path_along_worst_axis_1e-16_ohm_m2": 52.2}, "structure": {"cell": {"a": 12.457, "b": 4.344, "c": 8.683, "beta": 112.27}, "sites": [["Sr", "2a", 0, 0, 0], ["Sr", "4i", 0.1883, 0, 0.6519], ["Zn", "4i", 0.3039, 0, 0.0624], ["In", "4i", 0.4753, 0, 0.6664]], "relaxed_in": "r²SCAN", "starting_structure": "a calculated one from the Alexandria database"}, "ground_state": {"method": "r²SCAN", "program": "dft", "energy_above_hull_meV_per_atom": 31, "magnetic_order": "none"}, "notes_on_the_results": {"notes": ["The plasma frequency is 4.44 eV along b, 2.63 at 6° from c and 1.99 at 6° from the normal to the bc plane, with a root mean square of 3.20. On their own k-mesh, these sums have 0.59 states per eV and atom at the Fermi level.", "The resistivity times λ is 13.5 × 10⁻¹⁶ Ω m² along b, 28.7 at 10° from c and 52.2 at 10° from the normal to the bc plane, with a harmonic mean of 23.4."]}, "run_times": {"this_property": ["r²SCAN single point with band energies, 7 runs (7 atoms, 240 k-points): from 9 s (bands at 109 k-points) to 36 s (bands at 2,018 k-points) on 16 vCPUs (AMD EPYC), summing to 1.9 min.", "BoltzTraP2, band interpolation and Boltzmann transport, 4 runs (7 atoms, 6 bands): from 4 s (109 irreducible k-points) to 24 s (2,018 irreducible k-points) on 4 vCPUs (AMD EPYC), summing to 39 s.", "Together these used 32 vCPU-minutes."]}}